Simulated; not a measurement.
{"formula": "Bi2CuTiO6", "space_group": "P2_1/c", "property": "lattice thermal conductivity", "of": {"temperature_K": 300}, "method": {"name": "harmonic phonons by finite displacements in r²SCAN", "program": "Our DFT code for the forces and phonopy 4.13 for the interpolation, with our own scripts for the force constants and sums", "known_error": "In our tests of r²SCAN, 11 of 136 crystals with a measured structure had an imaginary mode, and in 7 crystals whose lowest mode was at 20i to 73i cm⁻¹, VASP's lay within 9 cm⁻¹ of it."}, "notes": ["Wavevectors q are in the reciprocal axes of the conventional cell.", "The vibrations are calculated without spin–orbit coupling, which can shift them with such heavy atoms.", "The remaining notes are on the crystal's structure and ground state.", "r²SCAN binds monovalent Cu in oxides too weakly against divalent Cu and the metal, by about 0.1 eV for each Cu atom in our test against measurement. So it makes Cu₂O unstable against CuO and Cu, though the real one is stable.", "r²SCAN can choose the wrong magnetic order, or give one to a crystal that really has none."], "caution": "Some of these results are doubtful; see the notes after them.", "structure": {"cell": {"a": 5.309, "b": 5.496, "c": 9.838, "beta": 121.1}, "sites": [["Bi", "4e", 0.2192, 0.0474, 0.7391], ["Cu", "2a", 0, 0, 0], ["Ti", "2d", 0.5, 0, 0.5], ["O", "4e", 0.1579, 0.2044, 0.4568], ["O", "4e", 0.2345, 0.7116, 0.4371], ["O", "4e", 0.3893, 0.0433, 0.2794]], "relaxed_in": "r²SCAN", "starting_structure": "a calculated one from the Alexandria database"}, "values": {"conductivity_W_per_m_K": null}, "ground_state": {"method": "r²SCAN", "program": "our DFT code", "energy_above_hull_meV_per_atom": 88, "magnetic_order": "antiferromagnetic"}, "notes_on_the_results": {"notes": ["No conductivity was calculated, since the Boltzmann equation needs every phonon to be real.", "There are imaginary modes at 4 of the 8 wavevectors that were calculated. The lowest calculated mode is 40i cm⁻¹ at q = (1/2, 0, 0). It has 48% of its kinetic energy on O and 47% on Bi. O moves furthest. So the crystal would distort at 0 K, unless zero-point motion prevents it. Heat can make such a structure stable, which harmonic phonons can't show.", "The remaining notes are on the crystal's structure and ground state.", "Without a U, the gap in r²SCAN of a compound with moments on an open d shell can be several times too narrow."]}, "run_times": {"this_property": ["Our DFT code, r²SCAN single point, 146 runs (spin-polarised): from 65 s (40 atoms, 64 k-points) to 6.4 min (80 atoms, 32 k-points) on 16 vCPUs (AMD EPYC), summing to 9.0 h.", "Our DFT code, PBEsol+U single point, 3 runs (40 atoms, spin-polarised): from 13 s (24 k-points) to 36 s (96 k-points) on 16 vCPUs (AMD EPYC), summing to 63 s.", "Our DFT code, PBEsol+U search for the lowest filling of the orbitals (40 atoms, 9 k-points, spin-polarised, light settings): 69 s on 4 vCPUs (AMD EPYC).", "Our DFT code, PBEsol+U relaxation (40 atoms, 24 k-points, spin-polarised, 7 steps): 36 s on 16 vCPUs (AMD EPYC).", "Our DFT code, PBEsol+U single point with band energies, 2 runs (40 atoms, 96 k-points, spin-polarised): 44 s (bands at 25 k-points) and 76 s (bands at 73 k-points) on 16 vCPUs (AMD EPYC).", "Our DFT code, PBEsol+U DFPT permittivity and Born charges with their ground state (40 atoms, 54 k-points, further k-points of its own for the field's response, spin-polarised): 3.4 min on 16 vCPUs (AMD EPYC).", "phonopy, phonon spectrum and thermal properties from given force constants (20 atoms): 6 s on 4 vCPUs (AMD EPYC).", "phonopy, phonon density of states from given force constants (20 atoms): 3 s on 4 vCPUs (AMD EPYC).", "Together these used 146 vCPU-hours."]}}